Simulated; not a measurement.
{"formula": "Y3Ru2Sn7", "space_group": "Cmmm", "property": "Bader charges", "method": {"name": "r²SCAN, with Bader's analysis of the density", "program": "our DFT code", "known_error": "In our tests on over 100 crystals, our DFT code's and VASP's mean charges of an element differed by 0.01 e in the median, and by about 0.3 e at most, in perchlorates, where our DFT code's match a calculation with all the electrons."}, "notes": ["Sites are numbered by element in the order of the structure's list, and are given only where an element's atoms differ by 0.05 e or more.", "A Bader charge is not an oxidation state: in a salt it's usually smaller, and in an alloy it also counts how the atoms share the space.", "Our own script averages the atoms' charges, and gives any maximum of the density on a bond between two like atoms of a non-metal or metalloid to those atoms.", "Electrons between the atoms, as in an electride, count as an atom's unless the density has a maximum there.", "The values leave out spin–orbit coupling."], "structure": {"cell": {"a": 4.704, "b": 27.452, "c": 4.514}, "sites": [["Y", "2a", 0, 0, 0], ["Y", "4j", 0, 0.3178, 0.5], ["Ru", "4i", 0, 0.1281, 0], ["Sn", "2c", 0.5, 0, 0.5], ["Sn", "4i", 0, 0.2204, 0], ["Sn", "4i", 0, 0.4116, 0], ["Sn", "4j", 0, 0.0846, 0.5]], "relaxed_in": "r²SCAN", "starting_structure": "a calculated one from the Alexandria database"}, "values": {"mean_charges_e": {"Y": 1.65, "Ru": -1.13, "Sn": -0.39}, "charges_of_unlike_sites_e": {"Y1": 1.58, "Y2": 1.69, "Sn1": -0.61, "Sn2": -0.77, "Sn3": -0.19, "Sn4": -0.09}, "mean_basin_volumes_Å3": {"Y": 17.9, "Ru": 23.3, "Sn": 27.3}}, "ground_state": {"method": "r²SCAN", "program": "our DFT code", "energy_above_hull_meV_per_atom": 95, "magnetic_order": "none"}, "run_times": {"this_property": ["Our DFT code, r²SCAN single point with Bader charges (12 atoms, 324 k-points): 16 s on 16 vCPUs (Intel Xeon)."]}}